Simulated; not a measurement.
{"material": "amorphous B₀.₈Ta₀.₂O₁.₇ on GaN", "family": "amorphous insulators on GaN and silicon carbide", "design": {"channel": "GaN", "host": "B", "guest": "Ta", "share": 0.2, "nitrogen": 0}, "what": "one cell of amorphous B₀.₈Ta₀.₂O₁.₇", "formula": "Ta9B35O75", "method": "Quenched from the melt with the learned potential PET-MAD, which also gave the vibrations, and relaxed with its cell in r²SCAN (our DFT code). The gap with vibrations is from one snapshot, so its difference from the gap at rest is noisy. A gap is at Γ. It passes over one filled level for every 20 anions, and up to as many empty ones that are spread over fewer than ten atoms. The optical permittivity is from r²SCAN in VASP.", "check_against_measurements": {"summary": "Barriers for holes were compared with 18 photoemission values from three groups, mostly of simple oxides on GaN. A change of insulator within one group's values was 0.63 eV off, against 1.03 eV for predicting no change, but among the metal oxides alone it was hardly better than predicting no change. Barriers for electrons failed the same check (1.6 eV off, no better than no change), and oxynitrides, the interface's own dipole and the other properties are unchecked.", "properties": {"barrier for holes": {"bar": "missed, with an error in a change of 0.63 eV, where 0.5 was allowed and predicting no change gives 1.03", "least_change_taken_as_resolved": "0.65 eV"}}, "failed": {"barrier for electrons": "an error in a change of 1.63 eV, against a bar of 0.50 and 1.60 for predicting no change"}}, "known_limit": "Against 12 measured cases on GaN and SiC, ten of this method's conduction edges were within about 0.8 eV, as often high as low. MgO's was about 3 eV too low, and that of an oxide of Al and Ti 1.5 eV too high. So a change in the barrier for electrons between insulators was no better than predicting none.", "caveats": ["By our own rule, a cell is partly crystallised if its cations' strongest Bragg peak is over half a perfect crystal's. Glassy ones have 0.15 to 0.4 of it, and some lie between.", "The hybrid's gaps of these glasses can miss those of real films by about 2 eV either way. Silica's is 9.9 eV against a measured 8.9 (Afanas'ev and Stesmans, 2000), and MgO's barriers on GaN are 2.3 eV for holes and 0.1 for electrons, against a measured 1.2 and 2.8 (Supardan and colleagues, 2019)."], "quench_ps": 14.4, "partly_crystallised": false, "density_g_cm3": 3.072, "optical_permittivity_zz": 2.531, "gap_ev": {"r2scan": 4.777, "hse06": 5.934, "dielectric_dependent_pbe0": 8.145, "dielectric_dependent_pbe0_with_vibrations": 7.771}, "cations": {"B": {"anions_around": 3.029, "median_bond_angstrom": 1.367}, "Ta": {"anions_around": 5.667, "median_bond_angstrom": 1.951}}, "largest_force_left_ev_angstrom": 0.072, "structure_from_learned_potential": {"lattice_angstrom": [[12.086, 0.0, 0.0], [0.0, 12.086, 0.0], [0.0, 0.0, 12.086]], "sites_fractional": [["O", 0.6043, 0.7817, 0.2705], ["O", 0.2894, 0.3429, 0.9012], ["O", 0.2051, 0.7587, 0.6404], ["O", 0.4719, 0.4036, 0.9393], ["B", 0.1406, 0.0138, 0.7641], ["B", 0.4256, 0.6972, 0.7853], ["B", 0.0975, 0.2044, 0.8077], ["B", 0.1012, 0.3999, 0.2355], ["O", 0.3195, 0.4824, 0.0347], ["O", 0.339, 0.5589, 0.2405], ["O", 0.2028, 0.1005, 0.1688], ["B", 0.6232, 0.0393, 0.2025], ["Ta", 0.1428, 0.8336, 0.2896], ["O", 0.1712, 0.6381, 0.9888], ["B", 0.9204, 0.0992, 0.0252], ["B", 0.2951, 0.27, 0.8164], ["B", 0.3853, 0.549, 0.3419], ["O", 0.6255, 0.8893, 0.6513], ["O", 0.3337, 0.179, 0.5497], ["B", 0.3856, 0.8698, 0.2175], ["O", 0.1171, 0.3622, 0.5294], ["B", 0.035, 0.2591, 0.1065], ["O", 0.4889, 0.0308, 0.657], ["B", 0.7333, 0.3375, 0.4359], ["O", 0.3166, 0.6754, 0.7807], ["O", 0.1895, 0.2481, 0.3892], ["B", 0.0009, 0.1685, 0.526], ["O", 0.7999, 0.8857, 0.5055], ["O", 0.8239, 0.1459, 0.2848], ["O", 0.994, 0.8781, 0.5146], ["O", 0.6136, 0.5295, 0.9015], ["O", 0.2711, 0.9834, 0.5623], ["O", 0.8862, 0.1722, 0.9521], ["B", 0.9335, 0.2816, 0.9324], ["O", 0.745, 0.6913, 0.4229], ["O", 0.6958, 0.288, 0.3411], ["O", 0.0358, 0.5322, 0.8948], ["O", 0.5821, 0.4749, 0.0879], ["O", 0.3185, 0.5129, 0.4278], ["B", 0.2761, 0.0425, 0.2341], ["B", 0.5073, 0.6131, 0.6103], ["B", 0.5446, 0.9418, 0.7038], ["O", 0.7121, 0.449, 0.446], ["Ta", 0.946, 0.45, 0.788], ["O", 0.8671, 0.3803, 0.662], ["O", 0.2068, 0.7259, 0.1949], ["O", 0.499, 0.6804, 0.7014], ["O", 0.8578, 0.5747, 0.7643], ["B", 0.1459, 0.4362, 0.6105], ["O", 0.0694, 0.9566, 0.1648], ["B", 0.3331, 0.5109, 0.5403], ["B", 0.6856, 0.6106, 0.9369], ["Ta", 0.6916, 0.7839, 0.5513], ["O", 0.2556, 0.0186, 0.7772], ["O", 0.1033, 0.4195, 0.3453], ["O", 0.9015, 0.9973, 0.3849], ["O", 0.5702, 0.8765, 0.9834], ["O", 0.8833, 0.0017, 0.0575], ["B", 0.8622, 0.2925, 0.5978], ["B", 0.6605, 0.5502, 0.1232], ["O", 0.4335, 0.5326, 0.5873], ["Ta", 0.2313, 0.5815, 0.1223], ["O", 0.0251, 0.2815, 0.8443], ["B", 0.1016, 0.0597, 0.1429], ["O", 0.0765, 0.456, 0.6937], ["O", 0.5455, 0.0078, 0.1263], ["O", 0.1177, 0.4875, 0.1653], ["O", 0.2842, 0.928, 0.2115], ["O", 0.8628, 0.3656, 0.8913], ["B", 0.2143, 0.7049, 0.7407], ["O", 0.4341, 0.8469, 0.1192], ["O", 0.9854, 0.3213, 0.0342], ["O", 0.3878, 0.2162, 0.778], ["B", 0.5301, 0.8181, 0.3521], ["B", 0.7209, 0.1932, 0.2858], ["O", 0.508, 0.9149, 0.8065], ["O", 0.0859, 0.2938, 0.1986], ["B", 0.5559, 0.4686, 0.9775], ["O", 0.6376, 0.1486, 0.2231], ["O", 0.4954, 0.5731, 0.3585], ["O", 0.4693, 0.7391, 0.883], ["O", 0.7669, 0.7179, 0.6715], ["O", 0.4231, 0.8456, 0.3194], ["B", 0.7836, 0.6584, 0.7653], ["B", 0.3614, 0.4099, 0.9596], ["O", 0.56, 0.8248, 0.4569], ["Ta", 0.1475, 0.8774, 0.5548], ["B", 0.6898, 0.8496, 0.2385], ["B", 0.1387, 0.3435, 0.4214], ["B", 0.1094, 0.6157, 0.8952], ["O", 0.7089, 0.62, 0.0478], ["O", 0.1992, 0.2364, 0.7622], ["O", 0.6806, 0.9618, 0.2614], ["Ta", 0.352, 0.0958, 0.6801], ["B", 0.5191, 0.909, 0.0767], ["O", 0.2487, 0.4857, 0.6101], ["O", 0.6881, 0.5547, 0.2327], ["B", 0.9006, 0.9202, 0.4691], ["O", 0.0963, 0.9383, 0.6964], ["O", 0.7277, 0.6825, 0.8613], ["O", 0.1, 0.1193, 0.5428], ["O", 0.9617, 0.1813, 0.4181], ["O", 0.1232, 0.6786, 0.7997], ["B", 0.8944, 0.1084, 0.3655], ["Ta", 0.9205, 0.8632, 0.1365], ["O", 0.9959, 0.798, 0.2684], ["O", 0.077, 0.0933, 0.8163], ["O", 0.7839, 0.2767, 0.5148], ["Ta", 0.2316, 0.1085, 0.4482], ["O", 0.9401, 0.2079, 0.6111], ["O", 0.1552, 0.9741, 0.3861], ["B", 0.5191, 0.839, 0.8892], ["Ta", 0.6513, 0.5768, 0.3834], ["O", 0.3301, 0.0883, 0.3187], ["O", 0.0268, 0.1373, 0.0919], ["O", 0.599, 0.63, 0.5467], ["O", 0.9578, 0.7762, 0.0308], ["O", 0.7772, 0.8122, 0.1822], ["O", 0.173, 0.7719, 0.4268]]}, "structure_after_r2scan": {"lattice_angstrom": [[12.325, -0.179, -0.011], [-0.179, 11.798, 0.043], [-0.011, 0.043, 11.921]], "sites_fractional": [["O", 0.6041, 0.7934, 0.2526], ["O", 0.2846, 0.3622, 0.8988], ["O", 0.2004, 0.7697, 0.6445], ["O", 0.471, 0.4029, 0.9327], ["B", 0.1442, 0.0246, 0.7714], ["B", 0.4095, 0.6864, 0.7903], ["B", 0.0932, 0.2132, 0.8179], ["B", 0.1022, 0.4, 0.2296], ["O", 0.3373, 0.505, 0.0277], ["O", 0.3287, 0.5468, 0.2503], ["O", 0.1995, 0.107, 0.1618], ["B", 0.6461, 0.043, 0.1803], ["Ta", 0.1488, 0.8347, 0.2919], ["O", 0.1672, 0.6409, 0.9914], ["B", 0.9208, 0.0882, 0.0219], ["B", 0.2848, 0.2879, 0.812], ["B", 0.377, 0.5341, 0.3511], ["O", 0.6152, 0.8883, 0.6498], ["O", 0.3451, 0.1911, 0.5456], ["B", 0.3862, 0.8815, 0.2104], ["O", 0.1024, 0.378, 0.5271], ["B", 0.0229, 0.2558, 0.1105], ["O", 0.4933, 0.0404, 0.6695], ["B", 0.7361, 0.327, 0.4378], ["O", 0.3016, 0.6726, 0.7829], ["O", 0.1959, 0.2679, 0.3948], ["B", 0.0111, 0.1674, 0.5249], ["O", 0.8014, 0.8839, 0.5094], ["O", 0.8443, 0.1573, 0.274], ["O", 0.9935, 0.8868, 0.5159], ["O", 0.6229, 0.5226, 0.902], ["O", 0.274, 0.9956, 0.5648], ["O", 0.8796, 0.163, 0.9526], ["B", 0.9224, 0.2788, 0.9381], ["O", 0.7321, 0.684, 0.4245], ["O", 0.7077, 0.2848, 0.3351], ["O", 0.023, 0.5381, 0.9018], ["O", 0.5788, 0.4641, 0.0887], ["O", 0.3129, 0.4961, 0.4405], ["B", 0.2747, 0.0538, 0.2281], ["B", 0.4991, 0.6002, 0.6177], ["B", 0.5378, 0.9393, 0.7065], ["O", 0.7001, 0.4339, 0.4606], ["Ta", 0.9416, 0.4498, 0.7901], ["O", 0.8707, 0.3705, 0.662], ["O", 0.2185, 0.7289, 0.1988], ["O", 0.4816, 0.6691, 0.7064], ["O", 0.8546, 0.5735, 0.758], ["B", 0.1419, 0.4338, 0.6193], ["O", 0.0724, 0.9523, 0.1632], ["B", 0.333, 0.4884, 0.5537], ["B", 0.6938, 0.6047, 0.9434], ["Ta", 0.6862, 0.7847, 0.5506], ["O", 0.2569, 0.034, 0.7809], ["O", 0.1022, 0.4309, 0.3383], ["O", 0.8964, 0.0008, 0.3835], ["O", 0.5707, 0.8654, 0.9773], ["O", 0.8898, 0.9841, 0.051], ["B", 0.8685, 0.2814, 0.596], ["B", 0.6567, 0.5393, 0.1296], ["O", 0.4355, 0.5073, 0.5951], ["Ta", 0.2391, 0.585, 0.1197], ["O", 0.0185, 0.2858, 0.8549], ["B", 0.1011, 0.0593, 0.1381], ["O", 0.0745, 0.4607, 0.7017], ["O", 0.561, 0.0094, 0.1143], ["O", 0.1286, 0.4784, 0.1492], ["O", 0.2864, 0.9374, 0.2098], ["O", 0.8542, 0.3614, 0.8915], ["B", 0.204, 0.7111, 0.7442], ["O", 0.4286, 0.8618, 0.1082], ["O", 0.9647, 0.3191, 0.0455], ["O", 0.3745, 0.2366, 0.7695], ["B", 0.5354, 0.8265, 0.3382], ["B", 0.7414, 0.1981, 0.2702], ["O", 0.4921, 0.8972, 0.8021], ["O", 0.0772, 0.2895, 0.2021], ["B", 0.5583, 0.4621, 0.9754], ["O", 0.6664, 0.1555, 0.1955], ["O", 0.4862, 0.5581, 0.3653], ["O", 0.4561, 0.7226, 0.8912], ["O", 0.7575, 0.7182, 0.6741], ["O", 0.4295, 0.8557, 0.3107], ["B", 0.7831, 0.6575, 0.7673], ["B", 0.3652, 0.423, 0.9539], ["O", 0.5673, 0.83, 0.4445], ["Ta", 0.1447, 0.8908, 0.5564], ["B", 0.7006, 0.8489, 0.2265], ["B", 0.1365, 0.3601, 0.4211], ["B", 0.0995, 0.622, 0.9006], ["O", 0.7113, 0.6115, 0.0571], ["O", 0.1869, 0.2534, 0.7648], ["O", 0.706, 0.9657, 0.2364], ["Ta", 0.3575, 0.1034, 0.6792], ["B", 0.5235, 0.9102, 0.0683], ["O", 0.2517, 0.4627, 0.6274], ["O", 0.6764, 0.5417, 0.2424], ["B", 0.8997, 0.9236, 0.471], ["O", 0.0989, 0.949, 0.7011], ["O", 0.7391, 0.6809, 0.8702], ["O", 0.11, 0.1229, 0.5437], ["O", 0.9773, 0.1827, 0.4147], ["O", 0.113, 0.6882, 0.8041], ["B", 0.9047, 0.1143, 0.3606], ["Ta", 0.9287, 0.8475, 0.1369], ["O", 0.0054, 0.7893, 0.2722], ["O", 0.0808, 0.0979, 0.8317], ["O", 0.7935, 0.263, 0.51], ["Ta", 0.2396, 0.1246, 0.4457], ["O", 0.9464, 0.1982, 0.6102], ["O", 0.161, 0.9812, 0.3863], ["B", 0.5095, 0.8242, 0.8895], ["Ta", 0.6391, 0.562, 0.3943], ["O", 0.3284, 0.1068, 0.3109], ["O", 0.024, 0.1331, 0.0867], ["O", 0.5872, 0.6282, 0.5528], ["O", 0.9655, 0.7565, 0.0333], ["O", 0.7872, 0.7963, 0.1868], ["O", 0.1726, 0.7762, 0.4332]]}, "run_times": ["r²SCAN and HSE06 on the channel's crystal in our DFT code (4 atoms): 11 s on 16 vCPUs (Intel Xeon).", "melt, quench and vibrations of the glass with PET-MAD, 6 runs (119 atoms): 3,123 to 4,122 s each on 4 vCPUs (AMD EPYC).", "r²SCAN relaxation of the glass in our DFT code, 6 runs (119 atoms): 272 to 992 s each on 16 vCPUs (AMD EPYC, Intel Xeon).", "levels of the glass in our DFT code, once with HSE06 and twice with dielectric-dependent PBE0, 6 runs (119 atoms): 239 to 774 s each on 16 vCPUs (AMD EPYC, Intel Xeon).", "melt and quench of the insulator on the channel with PET-MAD, 10 runs (301 atoms): 1,010 to 2,274 s each on 16 vCPUs (AMD EPYC, Intel Xeon).", "r²SCAN relaxation of the stack in our DFT code, 10 runs (391 atoms): 358 to 926 s each on 16 vCPUs (AMD EPYC, Intel Xeon)."]}